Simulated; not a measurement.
{"series": "A molecule breaks one of a surface atom's bonds (the etchant: Br₂; the proton's relay: none; the surface: Ge(100)-(2×1), with one F on each dimer atom; the site: 1; the atom's end groups at first: F; the kind of bond: one to the solid; the earlier steps' gas: F₂)", "what_changes": "the number of earlier steps on that atom", "about": "These values are gathered from the members' own records, and the series may have further members that aren't given here. A pair of members is compared in the methods that have both. The methods disagree on it if two put it in opposite orders, each by more than any stated margin, and it's otherwise too close to tell if one is within that margin. Signs are counted likewise. A percentage is null where the mean size is within the margin. Agreement between methods doesn't show that they're right.", "quantities": [{"quantity": "the adsorption energy, in eV", "methods_and_checks": [{"for": ["0, (*Ge)₂(*GeF)GeF, bond to *GeF (a dimer bond)"], "about": "Plane-wave PAW DFT on slabs in VASP 6.6.1, with no zero-point terms. A learned potential proposed the structures, r²SCAN+rVV10 converged them, and any other method is a single point on those. Where 17 saddles from the same search were set against experiments, mostly for small molecules on silicon and metals, r²SCAN+rVV10's energy from the gas was off by 0.38 eV on average (70% of their mean size), and too low in 16. Against seven measured activation energies of eliminations from silanes, halodisilanes and germanes in the gas, r²SCAN+rVV10 with zero-point terms was off by 0.18 eV on average (8%), and missed our mark on the changes between like reactions (0.28 eV off, or about 100% of their mean size). On those molecules ωB97M-V (7%) and CCSD(T) (5%) met our marks. The highest step of one atom's removal didn't predict the measured activation energies of eight whole etches of Si and SiO₂, and missed our mark. Three of those, all by halogens or their atoms, had a stage for which no path to a stable product was found, and the other five were off by 0.8 eV on average (about 80%). These checks, and any counts of repeated searches, are from calculations in our DFT code, another code. The quickest 26 of 28 steps that were searched afresh in both codes had the same sort of outcome, though in one a search found only a part of the path. Their r²SCAN+rVV10 barriers and other energies differed by a mean 0.018 eV (under 2%), and by at most 0.05 eV but for two reaction energies (0.13 and 0.28 eV), whose searches probably found different products. The other 2 weren't compared. RPBE has no dispersion term, so can put a state that dispersion binds, as it does a large adsorbed molecule, far too high. The methods' agreement is therefore also counted without it. A value “on a cluster” is a hybrid's on the slab, corrected to the named method on a cluster that is cut from it, and so isn't independent of that hybrid's."}, {"for": ["1, (*Ge)₂GeF₂, bond to *Ge (a back bond)", "2, (*Ge)GeF₃, bond to *Ge (a back bond)"], "about": "Plane-wave PAW DFT on slabs in VASP 6.6.1, with no zero-point terms. A learned potential proposed the structures, r²SCAN+rVV10 converged them, and any other method is a single point on those. Where 17 saddles from the same search were set against experiments, mostly for small molecules on silicon and metals, r²SCAN+rVV10's energy from the gas was off by 0.38 eV on average (70% of their mean size), and too low in 16. Against seven measured activation energies of eliminations from silanes, halodisilanes and germanes in the gas, r²SCAN+rVV10 with zero-point terms was off by 0.18 eV on average (8%), and missed our mark on the changes between like reactions (0.28 eV off, or about 100% of their mean size). On those molecules ωB97M-V (7%) and CCSD(T) (5%) met our marks. The highest step of one atom's removal didn't predict the measured activation energies of eight whole etches of Si and SiO₂, and missed our mark. Three of those, all by halogens or their atoms, had a stage for which no path to a stable product was found, and the other five were off by 0.8 eV on average (about 80%). These checks, and any counts of repeated searches, are from calculations in our DFT code, another code. The quickest 26 of 28 steps that were searched afresh in both codes had the same sort of outcome, though in one a search found only a part of the path. Their r²SCAN+rVV10 barriers and other energies differed by a mean 0.018 eV (under 2%), and by at most 0.05 eV but for two reaction energies (0.13 and 0.28 eV), whose searches probably found different products. The other 2 weren't compared. RPBE has no dispersion term, so can put a state that dispersion binds, as it does a large adsorbed molecule, far too high. The methods' agreement is therefore also counted without it."}], "members": [{"member": "1, (*Ge)₂GeF₂, bond to *Ge (a back bond)", "note": "Its own record lists a doubt. A search for the etchant's first reaction there has a record of its own.", "r²SCAN+rVV10": -0.33, "HSE06-D3(BJ)": -0.29, "rev-vdW-DF2": -0.24, "RPBE": 0.47}, {"member": "2, (*Ge)GeF₃, bond to *Ge (a back bond)", "note": "Its own record lists a doubt. A search for the etchant's first reaction there has a record of its own. Earlier steps left its group in a pit, and the value includes the relief of any strain there.", "r²SCAN+rVV10": -0.3, "HSE06-D3(BJ)": -0.3, "rev-vdW-DF2": -0.25, "RPBE": 0.16}]}, {"quantity": "the reaction energy, in eV", "methods_and_checks": [{"for": ["0, (*Ge)₂(*GeF)GeF, bond to *GeF (a dimer bond)"], "about": "Plane-wave PAW DFT on slabs in VASP 6.6.1, with no zero-point terms. A learned potential proposed the structures, r²SCAN+rVV10 converged them, and any other method is a single point on those. Where 17 saddles from the same search were set against experiments, mostly for small molecules on silicon and metals, r²SCAN+rVV10's energy from the gas was off by 0.38 eV on average (70% of their mean size), and too low in 16. Against seven measured activation energies of eliminations from silanes, halodisilanes and germanes in the gas, r²SCAN+rVV10 with zero-point terms was off by 0.18 eV on average (8%), and missed our mark on the changes between like reactions (0.28 eV off, or about 100% of their mean size). On those molecules ωB97M-V (7%) and CCSD(T) (5%) met our marks. The highest step of one atom's removal didn't predict the measured activation energies of eight whole etches of Si and SiO₂, and missed our mark. Three of those, all by halogens or their atoms, had a stage for which no path to a stable product was found, and the other five were off by 0.8 eV on average (about 80%). These checks, and any counts of repeated searches, are from calculations in our DFT code, another code. The quickest 26 of 28 steps that were searched afresh in both codes had the same sort of outcome, though in one a search found only a part of the path. Their r²SCAN+rVV10 barriers and other energies differed by a mean 0.018 eV (under 2%), and by at most 0.05 eV but for two reaction energies (0.13 and 0.28 eV), whose searches probably found different products. The other 2 weren't compared. RPBE has no dispersion term, so can put a state that dispersion binds, as it does a large adsorbed molecule, far too high. The methods' agreement is therefore also counted without it. A value “on a cluster” is a hybrid's on the slab, corrected to the named method on a cluster that is cut from it, and so isn't independent of that hybrid's."}, {"for": ["1, (*Ge)₂GeF₂, bond to *Ge (a back bond)", "2, (*Ge)GeF₃, bond to *Ge (a back bond)"], "about": "Plane-wave PAW DFT on slabs in VASP 6.6.1, with no zero-point terms. A learned potential proposed the structures, r²SCAN+rVV10 converged them, and any other method is a single point on those. Where 17 saddles from the same search were set against experiments, mostly for small molecules on silicon and metals, r²SCAN+rVV10's energy from the gas was off by 0.38 eV on average (70% of their mean size), and too low in 16. Against seven measured activation energies of eliminations from silanes, halodisilanes and germanes in the gas, r²SCAN+rVV10 with zero-point terms was off by 0.18 eV on average (8%), and missed our mark on the changes between like reactions (0.28 eV off, or about 100% of their mean size). On those molecules ωB97M-V (7%) and CCSD(T) (5%) met our marks. The highest step of one atom's removal didn't predict the measured activation energies of eight whole etches of Si and SiO₂, and missed our mark. Three of those, all by halogens or their atoms, had a stage for which no path to a stable product was found, and the other five were off by 0.8 eV on average (about 80%). These checks, and any counts of repeated searches, are from calculations in our DFT code, another code. The quickest 26 of 28 steps that were searched afresh in both codes had the same sort of outcome, though in one a search found only a part of the path. Their r²SCAN+rVV10 barriers and other energies differed by a mean 0.018 eV (under 2%), and by at most 0.05 eV but for two reaction energies (0.13 and 0.28 eV), whose searches probably found different products. The other 2 weren't compared. RPBE has no dispersion term, so can put a state that dispersion binds, as it does a large adsorbed molecule, far too high. The methods' agreement is therefore also counted without it."}], "members": [{"member": "1, (*Ge)₂GeF₂, bond to *Ge (a back bond)", "note": "Its own record lists a doubt. A search for the etchant's first reaction there has a record of its own. It's to the lowest product found. The first search's product gives -1.34 eV in r²SCAN+rVV10. In the lowest product one of the etchant's atoms bridges two others.", "r²SCAN+rVV10": -1.8, "HSE06-D3(BJ)": -1.66, "rev-vdW-DF2": -1.53, "RPBE": -0.47}, {"member": "2, (*Ge)GeF₃, bond to *Ge (a back bond)", "note": "Its own record lists a doubt. A search for the etchant's first reaction there has a record of its own. Earlier steps left its group in a pit, and the value includes the relief of any strain there.", "r²SCAN+rVV10": -1.38, "HSE06-D3(BJ)": -1.49, "rev-vdW-DF2": -1.39, "RPBE": -1.88}]}]}